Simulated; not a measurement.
{"formula": "La2IrPd3Ga4", "space_group": "P-4m2", "property": "plasma frequency and Fermi velocity", "method": {"name": "r²SCAN", "program": "The DFT code and BoltzTraP2 26.3.1", "known_error": "In our tests on 28 metals, its plasma frequencies missed the measured ones by 13% in the median and were mostly too high, most of all in the magnets Fe and FeSn, at 1.7 and 2.6 times the measured."}, "notes": ["BoltzTraP2 interpolated the bands from 276 irreducible k-points. The sums over the Fermi surface are at 300 K, without spin–orbit coupling. The plasma frequency is Drude's, unscreened. All electrons are taken to have one mean free path λ, which isn't calculated. Correlations that make electrons heavier are left out."], "values": {"plasma_frequency_eV": 4.21, "rms_fermi_velocity_1e5_m_per_s": 4.53, "resistivity_times_mean_free_path_1e-16_ohm_m2": 13.4, "lowest_plasma_frequency_eV": 2.76, "highest_plasma_frequency_eV": 4.77, "resistivity_times_mean_free_path_along_best_axis_1e-16_ohm_m2": 10.4, "resistivity_times_mean_free_path_along_worst_axis_1e-16_ohm_m2": 32.5}, "structure": {"cell": {"a": 4.344, "c": 10.249}, "sites": [["La", "2g", 0, 0.5, 0.2472], ["Ir", "1a", 0, 0, 0], ["Pd", "1b", 0.5, 0.5, 0], ["Pd", "2g", 0, 0.5, 0.63], ["Ga", "1c", 0.5, 0.5, 0.5], ["Ga", "1d", 0, 0, 0.5], ["Ga", "2g", 0, 0.5, 0.8758]], "relaxed_in": "r²SCAN", "starting_structure": "a calculated one from the Alexandria database"}, "ground_state": {"method": "r²SCAN", "program": "dft", "energy_above_hull_meV_per_atom": 3, "magnetic_order": "none"}, "notes_on_the_results": {"notes": ["The plasma frequency is 4.77 eV in the ab plane and 2.76 along c, with a root mean square of 4.21. On their own k-mesh, these sums have 0.64 states per eV and atom at the Fermi level.", "The resistivity times λ is 10.4 × 10⁻¹⁶ Ω m² in the ab plane and 32.5 along c, with a harmonic mean of 13.4."]}, "run_times": {"this_property": ["r²SCAN single point with band energies (10 atoms, 256 k-points, bands at 50 k-points): 30 s on 4 vCPUs (AMD EPYC).", "r²SCAN single point with band energies, 4 runs (10 atoms, 256 k-points): from 14 s (bands at 126 k-points) to 29 s (bands at 320 k-points) on 16 vCPUs (AMD EPYC), summing to 85 s.", "BoltzTraP2, band interpolation and Boltzmann transport, 3 runs (10 atoms, 9 bands): from 5 s (50 irreducible k-points) to 5 s (276 irreducible k-points) on 4 vCPUs (Intel Xeon), summing to 15 s.", "Together these used 26 vCPU-minutes."]}}